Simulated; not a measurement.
{"material": "amorphous SiO₂/largely crystalline HfO₂ with an oxide layer of 75% Nb and 25% Lu", "family": "dipole layers between amorphous silica and largely crystalline hafnia", "design": {"dopant": "Lu", "codopant": "Nb", "share": 75}, "added_cations_1e14_per_cm2": {"Lu": 1.81, "Nb": 5.44}, "method": "Learned potentials made this structure. NEP89 quenched the two films, and PET-MAD relaxed them, and then, with every mass set to 25 u, melted the middle of the stack at 5000 K, held it at 3200 K for 4.5 ps, cooled it to 1400 K in 9 ps and then to 100 K, and relaxed it. r²SCAN at 500 eV (PAW, Γ point, dipole correction) then relaxed it for up to 12 steps, towards 0.12 eV/Å. Atoms tagged 0 stayed where the potentials put them, and those tagged 2 moved as one body. The undoped stacks' and crystalline oxides' values were calculated beforehand in the DFT code, with the same PAW files. A threshold shift is the vacuum step of a blank, which is the same stack with a layer of HfO₂, less this stack's.", "check_against_measurements": "This method missed its check: for six elements, differences between mean shifts were 0.32 V off, where 0.25 was allowed and predicting no change gives 0.44. That supports a large change's direction, and not its size. The other quantities are unchecked. No measured shift was compared for Lu. No measured shift was compared for Nb.", "limits": "There is no silicon channel, gate metal or fixed charge, and the layer was put at the interface by hand. The potentials have no explicit long-range electrostatics. PET-MAD's energies favour large dipoles more than r²SCAN's do, so it probably exaggerates differences between layers. The slab's free faces can set its gap. The melt's height is fixed by an assumed volume for each oxide, which the added thickness mostly repeats.", "note": "This is one small glass. Its step scatters from glass to glass by 0.6 to 1.2 V, depending on the layer, so only the mean of many is a prediction. A state's shares are as the DFT code divides it among the atoms, and another division would give other shares.", "zero_of_the_shifts": "The blank only adds HfO₂ to HfO₂, which should shift nothing, yet its vacuum step lies 0.26 ± 0.05 V from that of the stack with no layer, for an unknown cause. So the zero of these shifts is unsure by about that much, and those from the blank were mostly more negative than the measured ones. This layer's mean shift is negative from the blank and positive from the stack with no layer, so the calculation doesn't show which way it moves a threshold.", "threshold_shift_of_all_cells_V": {"mean": -0.07, "standard_error": 0.066, "cells": 128, "mean_from_the_stack_with_no_layer": 0.194}, "r2SCAN": {"vacuum_step_hafnia_less_silica_eV": -1.849, "slab_gap_eV": 3.109, "highest_filled_state_shares": {"Si": 0.03, "O": 0.93, "Hf": 0.0, "Lu": 0.03, "Nb": 0.0}, "lowest_empty_state_shares": {"Si": 0.0, "O": 0.33, "Hf": 0.07, "Lu": 0.0, "Nb": 0.6}, "threshold_shift_V": -0.126, "largest_force_left_eV_per_angstrom": 0.1, "dopants": {"Lu": {"effective_coordination_number": 5.73, "oxygen_bond_angstrom": 2.246, "share_of_its_oxygens_on_Si": 0.38, "share_of_its_oxygens_on_Hf": 0.38}, "Nb": {"effective_coordination_number": 4.83, "oxygen_bond_angstrom": 1.934, "share_of_its_oxygens_on_Si": 0.19, "share_of_its_oxygens_on_Hf": 0.59}}, "Si_O_Si_bridges": 43, "oxygens_on_one_Si": 10, "O_O_bonds": 0}, "structure_from_the_learned_potentials": {"cell_angstrom": [10.5, 10.5, 30.0], "elements": "Si Si O O O Si O Si Si O O Si O O Si O O O O O O Si O O Si Si Si Si O O O Si O O O O Si O Si O O O O O Si O O O Si O O Si O Si O O Si O O O Si O Si O O O O O Si O Si O O O O Hf O Hf O Hf O O Hf O Hf Hf O O Hf O O O Hf O Hf O Hf O O O Hf O Hf O Hf Hf O Hf O O O O O O O O O O O O Hf O O O O Hf Hf O O Hf O O O Hf Hf Hf O Hf O O Hf O O O O Lu O O O O O O O O Nb O O O Nb O Nb O Nb O Nb Nb O O Lu O", "tags": "01101100010001111011011010111101100111011111110010010011101000001100010021211111222212222112121221111122111221211121212122121212122221222111221111111111111111111111111111", "positions_angstrom": [[5.265, 9.789, 6.421], [7.561, 5.76, 9.525], [2.936, 4.551, 12.58], [4.364, 3.748, 6.826], [6.556, 6.57, 10.543], [1.775, 5.683, 12.415], [2.082, 4.79, 7.477], [4.171, 7.804, 8.435], [0.012, 1.104, 7.148], [3.304, 9.589, 12.17], [4.382, 6.175, 8.154], [0.307, 8.926, 6.157], [2.952, 1.602, 7.631], [7.71, 2.869, 14.949], [9.438, 9.466, 11.108], [8.453, 1.839, 12.738], [8.667, 5.259, 10.613], [5.263, 8.869, 7.799], [9.89, 2.927, 10.965], [0.364, 9.018, 11.636], [6.665, 4.502, 8.947], [3.686, 8.108, 11.584], [1.829, 2.941, 9.353], [0.81, 10.486, 6.26], [1.007, 1.145, 14.279], [8.231, 9.89, 6.394], [8.039, 8.608, 13.649], [6.272, 6.581, 12.169], [10.406, 2.31, 14.448], [1.283, 0.631, 12.742], [0.596, 0.721, 8.646], [8.673, 1.876, 11.137], [0.791, 6.226, 13.617], [3.448, 6.298, 5.785], [4.139, 8.991, 5.495], [4.996, 7.578, 12.338], [2.656, 0.551, 11.817], [7.315, 2.413, 10.452], [2.056, 1.378, 8.964], [4.038, 9.398, 19.183], [9.093, 8.339, 9.982], [8.436, 9.531, 12.408], [1.834, 10.499, 17.184], [4.829, 3.167, 13.83], [10.062, 4.462, 10.522], [3.444, 1.904, 12.118], [1.498, 8.148, 5.366], [10.365, 4.466, 8.953], [8.953, 2.819, 13.922], [6.758, 9.815, 5.735], [2.825, 8.132, 7.576], [6.067, 3.269, 9.879], [8.307, 6.558, 8.246], [2.994, 7.885, 5.969], [3.942, 8.111, 9.99], [2.576, 0.502, 10.196], [4.088, 3.369, 12.409], [8.932, 0.849, 6.785], [7.49, 7.265, 12.977], [9.318, 9.075, 5.467], [3.603, 5.219, 7.046], [0.397, 2.699, 7.038], [4.455, 2.186, 7.433], [5.073, 0.924, 6.596], [5.023, 3.667, 11.072], [0.782, 5.174, 11.263], [5.297, 2.321, 8.832], [10.45, 8.149, 7.575], [1.056, 3.74, 8.146], [2.447, 7.127, 11.986], [9.045, 8.014, 8.404], [8.076, 9.159, 7.827], [2.214, 5.667, 24.575], [2.337, 2.892, 17.114], [9.21, 5.667, 24.571], [7.358, 0.745, 20.521], [0.298, 10.361, 15.076], [4.188, 5.73, 20.441], [2.603, 8.14, 14.694], [7.472, 5.788, 20.512], [9.203, 2.857, 24.631], [2.209, 0.416, 24.581], [0.461, 1.708, 24.209], [0.465, 0.455, 22.625], [6.255, 4.19, 14.738], [9.217, 9.546, 23.111], [9.215, 0.418, 24.582], [0.46, 3.181, 22.822], [3.962, 6.957, 24.207], [2.263, 4.664, 20.869], [2.636, 7.178, 20.468], [5.712, 8.107, 24.634], [5.715, 2.865, 18.385], [5.708, 0.416, 24.567], [9.216, 8.39, 19.405], [7.47, 0.449, 22.624], [2.213, 4.294, 23.103], [9.274, 9.766, 20.984], [9.178, 1.854, 20.75], [5.67, 9.842, 20.983], [3.312, 1.217, 16.594], [5.863, 7.223, 20.908], [9.207, 4.292, 23.105], [7.448, 5.703, 22.625], [0.432, 5.688, 20.485], [2.354, 3.27, 19.0], [9.2, 4.388, 13.526], [5.705, 4.296, 23.107], [2.214, 2.859, 24.632], [7.447, 9.641, 19.284], [2.212, 8.109, 24.633], [10.224, 1.455, 18.409], [2.178, 9.81, 20.916], [7.496, 1.931, 18.784], [7.466, 8.427, 22.822], [9.174, 4.476, 20.896], [5.707, 5.664, 24.585], [2.06, 1.804, 20.398], [3.95, 0.447, 22.62], [0.512, 7.211, 19.15], [5.713, 9.538, 23.104], [5.705, 2.857, 24.632], [9.202, 6.949, 20.813], [3.963, 8.423, 22.814], [8.308, 0.357, 16.603], [3.957, 1.707, 24.201], [9.096, 3.154, 19.202], [3.959, 3.171, 22.806], [5.799, 4.631, 21.023], [7.461, 6.956, 24.209], [0.465, 8.427, 22.812], [0.466, 5.704, 22.62], [7.455, 3.177, 22.812], [0.373, 0.654, 20.513], [0.465, 6.96, 24.203], [2.214, 9.545, 23.105], [3.966, 5.7, 22.623], [3.938, 0.594, 20.441], [9.635, 8.809, 17.337], [7.475, 4.484, 18.854], [7.458, 1.71, 24.203], [9.217, 8.107, 24.634], [0.427, 4.174, 19.058], [0.478, 9.673, 19.121], [10.196, 5.466, 16.169], [6.434, 6.177, 17.204], [5.747, 4.15, 16.742], [5.592, 1.414, 16.812], [6.165, 8.762, 17.326], [4.135, 4.223, 19.053], [2.653, 7.849, 17.568], [9.386, 7.981, 14.403], [7.022, 9.41, 14.633], [9.14, 0.462, 10.524], [5.821, 8.448, 19.44], [2.451, 1.474, 14.842], [4.916, 6.814, 18.731], [4.937, 6.79, 15.752], [9.426, 5.901, 14.707], [7.601, 5.775, 15.407], [2.119, 8.458, 19.259], [5.623, 1.811, 20.447], [3.779, 8.176, 16.028], [4.412, 9.956, 15.835], [6.598, 10.285, 16.298], [10.378, 10.441, 17.09], [7.529, 7.174, 18.908], [6.106, 5.217, 12.978], [0.869, 8.5, 13.555], [3.904, 1.666, 18.66]]}, "structure_after_r2SCAN": {"cell_angstrom": [10.5, 10.5, 30.0], "elements": "Si Si O O O Si O Si Si O O Si O O Si O O O O O O Si O O Si Si Si Si O O O Si O O O O Si O Si O O O O O Si O O O Si O O Si O Si O O Si O O O Si O Si O O O O O Si O Si O O O O Hf O Hf O Hf O O Hf O Hf Hf O O Hf O O O Hf O Hf O Hf O O O Hf O Hf O Hf Hf O Hf O O O O O O O O O O O O Hf O O O O Hf Hf O O Hf O O O Hf Hf Hf O Hf O O Hf O O O O Lu O O O O O O O O Nb O O O Nb O Nb O Nb O Nb Nb O O Lu O", "tags": "01101100010001111011011010111101100111011111110010010011101000001100010021211111222212222112121221111122111221211121212122121212122221222111221111111111111111111111111111", "positions_angstrom": [[5.265, 9.789, 6.421], [7.595, 5.738, 9.509], [3.056, 4.389, 12.495], [4.364, 3.748, 6.826], [6.61, 6.604, 10.487], [1.957, 5.57, 12.346], [2.082, 4.79, 7.477], [4.171, 7.804, 8.435], [0.012, 1.104, 7.148], [3.363, 9.537, 12.166], [4.382, 6.175, 8.154], [0.307, 8.926, 6.157], [2.952, 1.602, 7.631], [7.873, 2.901, 14.842], [9.763, 9.438, 11.04], [8.536, 1.796, 12.665], [8.692, 5.23, 10.618], [5.263, 8.869, 7.799], [9.976, 2.906, 10.94], [0.742, 8.978, 11.417], [6.665, 4.502, 8.947], [3.826, 8.081, 11.573], [1.828, 2.938, 9.356], [0.81, 10.486, 6.26], [1.226, 1.116, 14.159], [8.231, 9.89, 6.394], [8.424, 8.526, 13.606], [6.439, 6.664, 12.116], [10.51, 2.142, 14.434], [1.424, 0.738, 12.588], [0.596, 0.721, 8.646], [8.782, 1.823, 11.066], [1.09, 6.124, 13.621], [3.448, 6.298, 5.785], [4.139, 8.991, 5.495], [5.169, 7.664, 12.335], [2.817, 0.526, 11.744], [7.443, 2.33, 10.317], [2.056, 1.378, 8.964], [4.637, 9.378, 19.106], [9.203, 8.324, 9.985], [9.039, 9.518, 12.519], [2.339, 10.594, 16.961], [5.003, 3.194, 13.857], [10.107, 4.454, 10.529], [3.763, 1.76, 12.105], [1.498, 8.148, 5.366], [10.365, 4.466, 8.953], [9.118, 2.742, 13.837], [6.758, 9.815, 5.735], [2.825, 8.132, 7.576], [6.166, 3.214, 9.844], [8.307, 6.558, 8.246], [2.994, 7.885, 5.969], [4.016, 8.126, 9.986], [2.692, 0.507, 10.14], [4.278, 3.272, 12.408], [8.932, 0.849, 6.785], [7.726, 7.362, 12.779], [9.318, 9.075, 5.467], [3.603, 5.219, 7.046], [0.397, 2.699, 7.038], [4.455, 2.186, 7.433], [5.073, 0.924, 6.596], [5.232, 3.615, 11.115], [0.852, 5.16, 11.252], [5.297, 2.321, 8.832], [10.45, 8.149, 7.575], [1.056, 3.74, 8.146], [2.659, 7.004, 11.936], [9.045, 8.014, 8.404], [8.076, 9.159, 7.827], [2.862, 5.67, 24.44], [2.988, 3.0, 16.954], [9.858, 5.67, 24.437], [7.969, 0.777, 20.382], [0.703, 10.242, 14.927], [4.798, 5.703, 20.328], [2.932, 8.101, 14.586], [8.106, 5.785, 20.372], [9.851, 2.861, 24.496], [2.857, 0.42, 24.446], [1.109, 1.712, 24.074], [1.113, 0.458, 22.491], [6.466, 4.283, 14.67], [9.865, 9.549, 22.977], [9.863, 0.421, 24.448], [1.108, 3.184, 22.688], [4.61, 6.96, 24.073], [2.892, 4.623, 20.752], [3.18, 7.11, 20.373], [6.36, 8.11, 24.5], [6.256, 2.823, 18.239], [6.356, 0.419, 24.433], [9.828, 8.378, 19.276], [8.118, 0.453, 22.49], [2.861, 4.297, 22.969], [9.922, 9.757, 20.846], [9.792, 1.865, 20.607], [6.302, 9.86, 20.858], [3.778, 1.296, 16.32], [6.508, 7.243, 20.809], [9.856, 4.295, 22.971], [8.096, 5.706, 22.491], [1.08, 5.69, 20.351], [2.964, 3.253, 18.87], [9.502, 4.281, 13.432], [6.353, 4.3, 22.973], [2.862, 2.862, 24.497], [8.064, 9.662, 19.171], [2.86, 8.112, 24.499], [10.789, 1.451, 18.267], [2.792, 9.782, 20.796], [8.077, 1.966, 18.66], [8.115, 8.43, 22.688], [9.807, 4.472, 20.766], [6.355, 5.668, 24.451], [2.662, 1.779, 20.276], [4.598, 0.451, 22.485], [1.118, 7.209, 19.017], [6.361, 9.541, 22.97], [6.353, 2.86, 24.497], [9.829, 6.939, 20.676], [4.611, 8.426, 22.68], [8.822, 0.314, 16.486], [4.605, 1.71, 24.067], [9.702, 3.182, 19.043], [4.607, 3.174, 22.672], [6.442, 4.635, 20.89], [8.109, 6.959, 24.075], [1.113, 8.43, 22.678], [1.115, 5.707, 22.486], [8.103, 3.18, 22.678], [0.967, 0.657, 20.374], [1.113, 6.964, 24.069], [2.862, 9.548, 22.971], [4.614, 5.703, 22.489], [4.524, 0.594, 20.292], [10.222, 8.774, 17.227], [8.123, 4.532, 18.702], [8.106, 1.714, 24.069], [9.865, 8.11, 24.5], [1.057, 4.171, 18.941], [1.121, 9.68, 18.966], [10.466, 5.218, 16.158], [6.935, 6.225, 17.114], [6.183, 4.215, 16.707], [6.12, 1.422, 16.661], [6.671, 8.777, 17.254], [4.739, 4.168, 18.989], [3.218, 7.936, 17.443], [9.707, 7.81, 14.361], [7.424, 9.358, 14.57], [9.288, 0.408, 10.498], [6.433, 8.467, 19.358], [2.661, 1.533, 14.703], [5.473, 6.791, 18.672], [5.378, 6.785, 15.633], [9.799, 5.744, 14.666], [7.944, 5.781, 15.242], [2.723, 8.442, 19.173], [6.198, 1.801, 20.279], [4.216, 8.193, 15.821], [4.876, 9.966, 15.658], [7.101, 10.288, 16.203], [10.908, 10.43, 16.953], [8.114, 7.203, 18.787], [6.283, 5.309, 12.94], [1.16, 8.429, 13.413], [4.436, 1.62, 18.486]]}, "run_times": ["melt and quench of 2 cells with the learned potential PET-MAD, 64 runs (170 atoms): 2,197 to 5,024 s each on 4 vCPUs (AMD EPYC, Intel Xeon).", "r²SCAN relaxation, 128 runs (170 atoms): 110 to 1,292 s each on 16 vCPUs (AMD EPYC, Intel Xeon).", "HSE06 single point, 4 runs (170 atoms): 473 to 808 s each on 16 vCPUs (AMD EPYC, Intel Xeon)."]}